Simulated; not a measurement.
{"formula": "Nd4Rh4Ge3", "space_group": "C2/c", "property": "electric field gradients and quadrupole couplings", "method": {"name": "r²SCAN", "program": "our DFT code", "known_error": "In our tests on 74 crystals, 83 quadrupole couplings of various elements lay typically 10% from the measured ones, and within 25% four times in five, though small ones can be far off."}, "notes": ["The gradients are for atoms at rest. Vzz is the tensor's principal value of largest size. A coupling is the size of eQVzz/h, for the isotope's tabulated quadrupole moment Q (Stone, IAEA, INDC(NDS)-0833, 2021). A site's number counts its element's sites in the structure's order.", "In our tests on five metals of lanthanides with 4f in the core, each relaxed in both codes, our DFT code's and VASP's gradients at atoms other than the lanthanide and Pt differed by up to a quarter, and small ones and their asymmetries by more.", "Any hyperfine field from the 4f moments of Nd is left out.", "The remaining notes are on the crystal's structure and ground state.", "Nd is calculated as trivalent, with its 4f electrons held in the core, so their moment and levels are left out. Its PAW file is pslibrary's, regenerated with an added f projector that was set by agreement with VASP."], "caution": "Some of these results are doubtful; see the notes after them.", "values": {"sites": {"Nd1": {"Vzz_1e21_V_per_m2": null}, "Nd2": {"Vzz_1e21_V_per_m2": null}, "Rh1": {"Vzz_1e21_V_per_m2": 13.9, "asymmetry": 0.17}, "Rh2": {"Vzz_1e21_V_per_m2": 7.57, "asymmetry": 0.39}, "Ge1": {"Vzz_1e21_V_per_m2": 3.86, "asymmetry": 0.79, "Vzz_axis": "at 69° to its shortest bond (to Rh)", "isotope": "73Ge", "quadrupole_coupling_size_MHz": 18.3, "highest_NQR_line_MHz": 2.89}, "Ge2": {"Vzz_1e21_V_per_m2": 3.15, "asymmetry": 0.9, "Vzz_axis": "at 89° to its shortest bond (to Rh)", "isotope": "73Ge", "quadrupole_coupling_size_MHz": 14.9, "highest_NQR_line_MHz": 2.31}}}, "structure": {"cell": {"a": 21.118, "b": 5.694, "c": 8.011, "beta": 110.02}, "sites": [["Nd", "8f", 0.067, 0.1463, 0.1696], ["Nd", "8f", 0.1703, 0.3854, 0.8988], ["Rh", "8f", 0.0619, 0.3649, 0.5176], ["Rh", "8f", 0.2208, 0.1489, 0.3165], ["Ge", "4e", 0, 0.6425, 0.25], ["Ge", "8f", 0.1724, 0.12, 0.5605]], "relaxed_in": "r²SCAN", "starting_structure": "a calculated one from the Materials Project"}, "ground_state": {"method": "r²SCAN", "program": "our DFT code", "energy_above_hull_meV_per_atom": 0, "magnetic_order_without_4f_moments": "none"}, "notes_on_the_results": {"notes": ["In 10²¹ V/m², Vzz comes out as −11.7 (asymmetry 0.82) at Nd1 and −10.2 (asymmetry 0.94) at Nd2. That isn't given as a value, since the 4f electrons are frozen as a round shell, which leaves out their own gradient.", "By Löwdin's projections, Ge1's p orbital along the axis of Vzz holds 0.99 electrons, and the two across it 1.04 each on average; Ge2's p orbital along the axis of Vzz holds 1.00 electrons, and the two across it 1.02 each on average. These counts move charge from anions to cations, so they compare only between sites with like neighbours, and to about 0.03 electron. In our tests an imbalance of under 0.2 electron followed the gradient poorly.", "At Rh1 and Rh2, a coarser mesh of k-points may change the gradient by up to a quarter, or by 0.04 × 10²¹ V/m² where it is small.", "Where the asymmetry is near 1, Vzz's sign and axis say little."]}, "run_times": {"this_property": ["Our DFT code, r²SCAN single point with electric field gradients, 2 runs (22 atoms): 31 s (200 k-points) and 68 s (450 k-points) on 16 vCPUs (AMD EPYC).", "Our DFT code, r²SCAN single point (22 atoms, 200 k-points): 51 s on 16 vCPUs (AMD EPYC).", "Together these used 40 vCPU-minutes."]}}